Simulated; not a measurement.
{"formula": "CuCoGeS4", "space_group": "Imma", "property": "Bader charges", "method": {"name": "r²SCAN, with Bader's analysis of the density", "program": "our DFT code", "known_error": "In our tests on over 100 crystals, our DFT code's and VASP's mean charges of an element differed by 0.01 e in the median, and by about 0.3 e at most, in perchlorates, where our DFT code's match a calculation with all the electrons."}, "notes": ["Sites are numbered by element in the order of the structure's list, and are given only where an element's atoms differ by 0.05 e or more.", "A Bader charge is not an oxidation state: in a salt it's usually smaller, and in an alloy it also counts how the atoms share the space.", "Our own script averages the atoms' charges, and gives any maximum of the density on a bond between two like atoms of a non-metal or metalloid to those atoms.", "The remaining notes are on the crystal's structure and ground state.", "r²SCAN puts Cu's and Ag's filled d levels too high, so such a compound's gap is typically 0.6 to 1.1 eV too narrow, and can close."], "values": {"mean_charges_e": {"Cu": 0.58, "Co": 0.83, "Ge": 1.41, "S": -0.71}, "charges_of_unlike_sites_e": {"S1": -0.67, "S2": -0.74}, "mean_basin_volumes_Å3": {"Cu": 13.6, "Co": 9.3, "Ge": 10.7, "S": 20.2}}, "structure": {"cell": {"a": 6.868, "b": 6.904, "c": 9.647}, "sites": [["Cu", "4e", 0, 0.25, 0.6311], ["Co", "4c", 0.25, 0.25, 0.25], ["Ge", "4a", 0, 0, 0], ["S", "8h", 0, 0.0291, 0.2451], ["S", "8i", 0.2424, 0.25, 0.0147]], "relaxed_in": "r²SCAN", "starting_structure": "a calculated one from the Alexandria database"}, "ground_state": {"method": "r²SCAN", "program": "our DFT code", "energy_above_hull_meV_per_atom": 0, "magnetic_order": "none"}, "run_times": {"this_property": ["Our DFT code, r²SCAN single point with Bader charges (14 atoms, 192 k-points): 42 s on 4 vCPUs (AMD EPYC)."]}}